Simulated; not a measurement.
{"formula": "Sc2Ag2In", "space_group": "P4/mbm", "property": "Bader charges", "method": {"name": "r²SCAN, with Bader's analysis of the density", "program": "our DFT code", "known_error": "In our tests on over 100 crystals, our DFT code's and VASP's mean charges of an element differed by 0.01 e in the median, and by about 0.3 e at most, in perchlorates, where our DFT code's match a calculation with all the electrons."}, "notes": ["A Bader charge is not an oxidation state: in a salt it's usually smaller, and in an alloy it also counts how the atoms share the space.", "Our own script averages the atoms' charges, and gives any maximum of the density on a bond between two like atoms of a non-metal or metalloid to those atoms.", "Electrons between the atoms, as in an electride, count as an atom's unless the density has a maximum there."], "structure": {"cell": {"a": 7.623, "c": 3.537}, "sites": [["Sc", "4g", 0.1674, 0.6674, 0], ["Ag", "4h", 0.3709, 0.8709, 0.5], ["In", "2b", 0, 0, 0.5]], "relaxed_in": "r²SCAN", "starting_structure": "a calculated one from the Alexandria database"}, "values": {"mean_charges_e": {"Sc": 1.56, "Ag": -1.32, "In": -0.48}, "mean_basin_volumes_Å3": {"Sc": 12.1, "Ag": 25.5, "In": 27.6}}, "ground_state": {"method": "r²SCAN", "program": "our DFT code", "energy_above_hull_meV_per_atom": 49, "magnetic_order": "none"}, "run_times": {"this_property": ["Our DFT code, r²SCAN single point with Bader charges (10 atoms, 448 k-points): 26 s on 4 vCPUs (AMD EPYC)."]}}